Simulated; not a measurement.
{"material": "amorphous SiO₂/largely crystalline HfO₂ with an oxide layer of 75% Ga and 25% Nb", "family": "dipole layers between amorphous silica and largely crystalline hafnia", "design": {"dopant": "Nb", "codopant": "Ga", "share": 75}, "added_cations_1e14_per_cm2": {"Ga": 5.44, "Nb": 1.81}, "method": "Learned potentials made this structure. NEP89 quenched the two films, and PET-MAD relaxed them, and then, with every mass set to 25 u, melted the middle of the stack at 5000 K, held it at 3200 K for 4.5 ps, cooled it to 1400 K in 9 ps and then to 100 K, and relaxed it. r²SCAN at 500 eV (PAW, Γ point, dipole correction) then relaxed it for up to 12 steps, towards 0.12 eV/Å. Atoms tagged 0 stayed where the potentials put them, and those tagged 2 moved as one body. The undoped stacks' and crystalline oxides' values were calculated beforehand in the DFT code, with the same PAW files. A threshold shift is the vacuum step of a blank, which is the same stack with a layer of HfO₂, less this stack's.", "check_against_measurements": "This method missed its check: for six elements, differences between mean shifts were 0.32 V off, where 0.25 was allowed and predicting no change gives 0.44. That supports a large change's direction, and not its size. The other quantities are unchecked. No measured shift was compared for Ga. No measured shift was compared for Nb.", "limits": "There is no silicon channel, gate metal or fixed charge, and the layer was put at the interface by hand. The potentials have no explicit long-range electrostatics. PET-MAD's energies favour large dipoles more than r²SCAN's do, so it probably exaggerates differences between layers. The slab's free faces can set its gap. The melt's height is fixed by an assumed volume for each oxide, which the added thickness mostly repeats.", "note": "This is one small glass. Its step scatters from glass to glass by 0.6 to 1.2 V, depending on the layer, so only the mean of many is a prediction. A state's shares are as the DFT code divides it among the atoms, and another division would give other shares.", "zero_of_the_shifts": "The blank only adds HfO₂ to HfO₂, which should shift nothing, yet its vacuum step lies 0.26 ± 0.05 V from that of the stack with no layer, for an unknown cause. So the zero of these shifts is unsure by about that much, and those from the blank were mostly more negative than the measured ones.", "threshold_shift_of_all_cells_V": {"mean": 0.107, "standard_error": 0.062, "cells": 126, "mean_from_the_stack_with_no_layer": 0.369}, "r2SCAN": {"vacuum_step_hafnia_less_silica_eV": -1.675, "slab_gap_eV": 3.987, "highest_filled_state_shares": {"O": 0.94, "Si": 0.01, "Hf": 0.01, "Ga": 0.02, "Nb": 0.02}, "lowest_empty_state_shares": {"O": 0.35, "Si": 0.01, "Hf": 0.03, "Ga": 0.09, "Nb": 0.52}, "threshold_shift_V": 0.446, "largest_force_left_eV_per_angstrom": 0.081, "dopants": {"Ga": {"effective_coordination_number": 4.13, "oxygen_bond_angstrom": 1.855, "share_of_its_oxygens_on_Si": 0.2, "share_of_its_oxygens_on_Hf": 0.5}, "Nb": {"effective_coordination_number": 4.0, "oxygen_bond_angstrom": 1.875, "share_of_its_oxygens_on_Si": 0.22, "share_of_its_oxygens_on_Hf": 0.33}}, "Si_O_Si_bridges": 45, "oxygens_on_one_Si": 6, "O_O_bonds": 0}, "structure_from_the_learned_potentials": {"cell_angstrom": [10.5, 10.5, 29.0], "elements": "O Si O O Si Si O O O O O Si O Si O Si O O Si O O O O Si Si O Si O Si O Si O O O Si Si O O Si O O O Si O Si O Si Si Si O O O Si Si O O O Si O O O O O O O Si O O O O O O O O O Hf Hf O O O O O O O O Hf O O O O O O O Hf O O O O O O Hf Hf O O O O Hf O Hf Hf O O O Hf Hf O O O O Hf O O O Hf O Hf O O O Hf Hf Hf O Hf O Hf O Hf Hf Hf Hf O O Hf Ga Ga O O O O Nb O O Ga O Ga Ga O O Nb O O O O Ga O", "tags": "1000001100100110001011011011110010101011100100010011000011100010000010102122111222221221122212122111122111111221111212211121222222222211112211111111111111111111111111", "positions_angstrom": [[8.324, 9.52, 9.671], [5.124, 1.172, 6.274], [5.323, 3.706, 8.612], [8.865, 1.651, 5.977], [7.66, 2.62, 6.496], [10.136, 1.412, 6.947], [0.004, 0.206, 15.102], [3.936, 0.465, 10.439], [8.237, 4.099, 6.244], [4.528, 6.225, 8.618], [10.419, 8.734, 12.212], [8.641, 9.618, 8.104], [7.549, 8.554, 5.252], [1.063, 0.869, 14.05], [3.378, 2.958, 12.101], [0.167, 6.698, 8.638], [8.772, 8.165, 7.402], [3.753, 8.69, 9.079], [2.96, 10.031, 9.526], [9.89, 0.076, 7.826], [10.03, 4.342, 10.115], [5.245, 1.029, 12.825], [0.75, 8.021, 7.842], [9.591, 7.527, 11.518], [1.514, 9.081, 12.19], [2.434, 0.303, 8.138], [7.189, 8.778, 10.562], [8.026, 7.903, 11.61], [2.405, 3.664, 11.049], [3.308, 4.508, 10.026], [5.025, 7.752, 8.663], [9.002, 6.321, 5.434], [6.104, 1.812, 10.355], [10.246, 2.674, 7.976], [9.399, 1.938, 12.064], [6.013, 2.256, 8.809], [1.926, 10.178, 13.326], [3.163, 4.462, 7.215], [10.469, 2.854, 9.582], [1.355, 4.577, 11.941], [6.184, 9.792, 11.276], [3.552, 1.296, 5.894], [1.809, 5.321, 6.913], [2.17, 7.686, 12.785], [9.44, 5.14, 6.462], [1.423, 5.681, 8.466], [2.34, 0.419, 6.528], [10.224, 4.658, 11.721], [8.935, 7.883, 5.794], [7.305, 10.165, 7.38], [1.875, 9.52, 10.656], [9.357, 3.527, 12.472], [4.047, 4.688, 8.607], [1.264, 8.144, 6.293], [5.156, 1.198, 7.912], [0.493, 4.634, 6.192], [6.262, 7.806, 9.682], [5.34, 0.654, 11.218], [9.592, 1.797, 10.445], [9.471, 5.82, 7.94], [0.996, 1.225, 6.122], [10.416, 8.448, 5.389], [9.69, 6.081, 12.204], [2.024, 6.709, 6.046], [6.22, 2.295, 5.784], [6.49, 9.203, 6.331], [7.465, 2.416, 8.1], [5.609, 8.139, 7.187], [10.207, 7.28, 10.042], [2.268, 9.375, 6.006], [1.521, 2.67, 10.086], [5.518, 10.246, 5.597], [4.363, 4.992, 23.698], [2.87, 1.502, 19.863], [6.848, 10.241, 21.93], [8.322, 3.242, 23.317], [9.212, 6.714, 19.569], [5.448, 8.36, 19.976], [0.26, 1.463, 12.796], [1.598, 3.238, 21.931], [4.365, 8.49, 23.694], [6.845, 3.243, 21.934], [9.57, 3.25, 21.73], [4.366, 1.491, 23.695], [10.298, 0.148, 17.81], [5.733, 4.992, 22.224], [4.323, 10.244, 21.737], [4.206, 3.349, 15.075], [1.896, 1.921, 14.921], [1.598, 6.738, 21.933], [1.923, 1.486, 23.745], [9.618, 1.494, 23.683], [8.145, 1.438, 19.74], [0.484, 4.989, 22.216], [7.762, 10.427, 14.89], [7.177, 8.493, 23.745], [1.922, 4.986, 23.746], [0.194, 1.42, 20.093], [4.97, 6.479, 18.0], [5.33, 3.271, 18.072], [1.362, 1.423, 18.439], [0.487, 8.488, 22.214], [4.319, 6.744, 21.739], [5.407, 4.986, 20.102], [5.363, 10.301, 18.209], [2.995, 8.512, 20.161], [6.624, 1.535, 18.255], [5.428, 1.548, 20.068], [6.613, 8.57, 18.294], [0.488, 1.488, 22.213], [7.178, 1.491, 23.744], [6.155, 8.249, 16.317], [8.177, 8.574, 19.731], [9.258, 10.276, 19.568], [4.049, 3.164, 19.607], [1.923, 8.49, 23.745], [6.398, 3.051, 13.882], [6.847, 6.741, 21.935], [1.6, 10.239, 21.928], [6.684, 4.932, 18.494], [8.16, 4.996, 19.954], [7.852, 3.305, 18.14], [9.616, 4.994, 23.69], [9.273, 3.254, 19.616], [9.618, 8.49, 23.685], [8.324, 6.74, 23.318], [4.318, 3.247, 21.739], [9.57, 6.743, 21.729], [7.176, 4.991, 23.748], [3.068, 3.238, 23.323], [8.324, 10.24, 23.315], [5.735, 1.491, 22.223], [9.573, 10.242, 21.729], [3.07, 10.238, 23.321], [0.163, 8.494, 19.891], [5.261, 6.601, 16.061], [0.184, 3.191, 18.172], [3.894, 6.7, 19.704], [3.07, 6.738, 23.323], [5.736, 8.492, 22.222], [4.011, 10.257, 19.67], [7.864, 10.228, 17.785], [0.186, 5.067, 20.036], [1.398, 4.938, 18.246], [5.986, 3.347, 15.718], [4.601, 2.746, 13.354], [0.256, 5.993, 14.568], [8.116, 1.131, 12.493], [1.988, 4.991, 16.24], [7.608, 6.725, 18.212], [9.06, 10.078, 16.114], [3.864, 6.387, 14.682], [6.464, 5.034, 16.247], [6.98, 1.258, 13.884], [6.587, 1.745, 16.237], [10.354, 6.894, 16.099], [1.671, 8.527, 18.844], [2.656, 2.902, 17.746], [2.268, 6.875, 18.359], [2.003, 6.741, 14.457], [2.393, 10.114, 18.237], [1.572, 7.911, 15.757], [9.178, 8.268, 16.052], [10.267, 6.242, 17.786], [2.579, 3.296, 15.892], [2.892, 4.837, 19.655]]}, "structure_after_r2SCAN": {"cell_angstrom": [10.5, 10.5, 29.0], "elements": "O Si O O Si Si O O O O O Si O Si O Si O O Si O O O O Si Si O Si O Si O Si O O O Si Si O O Si O O O Si O Si O Si Si Si O O O Si Si O O O Si O O O O O O O Si O O O O O O O O O Hf Hf O O O O O O O O Hf O O O O O O O Hf O O O O O O Hf Hf O O O O Hf O Hf Hf O O O Hf Hf O O O O Hf O O O Hf O Hf O O O Hf Hf Hf O Hf O Hf O Hf Hf Hf Hf O O Hf Ga Ga O O O O Nb O O Ga O Ga Ga O O Nb O O O O Ga O", "tags": "1000001100100110001011011011110010101011100100010011000011100010000010102122111222221221122212122111122111111221111212211121222222222211112211111111111111111111111111", "positions_angstrom": [[8.339, 9.514, 9.67], [5.124, 1.172, 6.274], [5.323, 3.706, 8.612], [8.865, 1.651, 5.977], [7.66, 2.62, 6.496], [10.136, 1.412, 6.947], [-0.191, -0.268, 14.692], [3.882, 0.463, 10.407], [8.237, 4.099, 6.244], [4.528, 6.225, 8.618], [10.422, 8.649, 12.211], [8.641, 9.618, 8.104], [7.549, 8.554, 5.252], [0.986, 0.59, 14.005], [3.256, 2.927, 12.08], [0.167, 6.698, 8.638], [8.772, 8.165, 7.402], [3.753, 8.69, 9.079], [2.926, 10.01, 9.504], [9.89, 0.076, 7.826], [9.957, 4.293, 10.109], [5.195, 0.917, 12.749], [0.75, 8.021, 7.842], [9.54, 7.505, 11.492], [1.526, 8.944, 12.108], [2.434, 0.303, 8.138], [7.19, 8.759, 10.523], [7.993, 7.928, 11.621], [2.357, 3.676, 11.0], [3.31, 4.512, 10.025], [5.025, 7.752, 8.663], [9.002, 6.321, 5.434], [6.078, 1.794, 10.351], [10.246, 2.674, 7.976], [9.45, 1.894, 12.115], [6.013, 2.256, 8.809], [1.967, 10.048, 13.227], [3.163, 4.462, 7.215], [10.432, 2.82, 9.587], [1.312, 4.624, 11.874], [6.148, 9.758, 11.179], [3.552, 1.296, 5.894], [1.809, 5.321, 6.913], [2.181, 7.524, 12.592], [9.44, 5.14, 6.462], [1.423, 5.681, 8.466], [2.34, 0.419, 6.528], [10.161, 4.632, 11.705], [8.935, 7.883, 5.794], [7.305, 10.165, 7.38], [1.826, 9.462, 10.588], [9.368, 3.481, 12.493], [4.047, 4.688, 8.607], [1.264, 8.144, 6.293], [5.156, 1.198, 7.912], [0.493, 4.634, 6.192], [6.292, 7.766, 9.646], [5.299, 0.6, 11.152], [9.624, 1.741, 10.488], [9.471, 5.82, 7.94], [0.996, 1.225, 6.122], [10.416, 8.448, 5.389], [9.528, 6.033, 12.107], [2.024, 6.709, 6.046], [6.22, 2.295, 5.784], [6.49, 9.203, 6.331], [7.465, 2.416, 8.1], [5.609, 8.139, 7.187], [10.188, 7.284, 10.028], [2.268, 9.375, 6.006], [1.498, 2.683, 10.038], [5.518, 10.246, 5.597], [4.265, 4.602, 23.257], [2.785, 1.129, 19.37], [6.749, 9.851, 21.489], [8.224, 2.852, 22.876], [9.116, 6.351, 19.157], [5.344, 7.973, 19.564], [0.358, 1.498, 12.841], [1.499, 2.848, 21.49], [4.267, 8.1, 23.253], [6.746, 2.853, 21.493], [9.472, 2.86, 21.289], [4.267, 1.101, 23.254], [10.199, -0.25, 17.365], [5.634, 4.602, 21.784], [4.224, 9.854, 21.296], [4.115, 2.958, 14.86], [1.622, 1.429, 15.252], [1.499, 6.348, 21.492], [1.825, 1.096, 23.304], [9.519, 1.104, 23.242], [8.059, 1.054, 19.337], [0.386, 4.599, 21.775], [7.571, 9.925, 14.536], [7.079, 8.103, 23.304], [1.824, 4.596, 23.305], [0.134, 1.026, 19.614], [4.865, 6.1, 17.559], [5.26, 2.884, 17.568], [1.273, 1.062, 17.902], [0.389, 8.098, 21.773], [4.221, 6.354, 21.298], [5.319, 4.585, 19.66], [5.269, 9.943, 17.797], [2.89, 8.155, 19.722], [6.572, 1.134, 17.877], [5.35, 1.208, 19.62], [6.525, 8.21, 17.92], [0.389, 1.098, 21.772], [7.08, 1.101, 23.303], [6.102, 7.926, 15.952], [8.09, 8.215, 19.342], [9.2, 9.9, 19.135], [3.957, 2.814, 19.156], [1.825, 8.1, 23.304], [6.379, 2.975, 13.684], [6.748, 6.351, 21.494], [1.502, 9.849, 21.487], [6.624, 4.578, 18.099], [8.09, 4.612, 19.536], [7.76, 2.915, 17.738], [9.518, 4.604, 23.249], [9.202, 2.872, 19.178], [9.519, 8.1, 23.244], [8.225, 6.35, 22.877], [4.219, 2.857, 21.298], [9.472, 6.352, 21.288], [7.077, 4.601, 23.307], [2.97, 2.847, 22.882], [8.225, 9.85, 22.874], [5.636, 1.101, 21.782], [9.475, 9.852, 21.288], [2.972, 9.848, 22.88], [0.08, 8.116, 19.451], [5.274, 6.263, 15.644], [0.081, 2.825, 17.715], [3.797, 6.338, 19.274], [2.971, 6.348, 22.882], [5.637, 8.102, 21.782], [3.886, 9.892, 19.228], [7.762, 9.858, 17.41], [0.097, 4.654, 19.627], [1.325, 4.567, 17.902], [5.869, 3.048, 15.537], [4.659, 2.694, 13.104], [0.242, 5.619, 14.207], [8.204, 1.061, 12.589], [1.91, 4.702, 15.874], [7.514, 6.373, 17.843], [8.887, 9.601, 15.71], [3.84, 5.996, 14.316], [6.485, 4.727, 15.928], [6.908, 1.068, 13.85], [6.6, 1.393, 15.777], [10.278, 6.486, 15.732], [1.575, 8.164, 18.385], [2.575, 2.7, 17.467], [2.158, 6.49, 17.984], [1.979, 6.39, 14.156], [2.302, 9.737, 17.78], [1.496, 7.521, 15.476], [9.037, 7.789, 15.7], [10.166, 5.838, 17.415], [2.489, 3.008, 15.605], [2.806, 4.493, 19.332]]}, "run_times": ["melt and quench of 2 cells with the learned potential PET-MAD, 64 runs (166 atoms): 2,062 to 4,913 s each on 4 vCPUs (AMD EPYC, Intel Xeon).", "r²SCAN relaxation, 128 runs (166 atoms): 105 to 1,262 s each on 16 vCPUs (AMD EPYC, Intel Xeon).", "HSE06 single point, 4 runs (166 atoms): 441 to 734 s each on 16 vCPUs (AMD EPYC)."]}